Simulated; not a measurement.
{"subject": "Diffusion of Ru along the Σ7 (321)[-111] symmetric tilt boundary of Mo (bcc)", "series": ["Solutes and the host's own atoms diffusing along the Σ7 (321)[-111] symmetric tilt boundary of Mo (bcc), in which the moving element changes", "Diffusion of Ru along grain boundaries of Mo (bcc), in which the boundary changes", "Diffusion of Ru along the Σ7 (321)[-111] symmetric tilt boundary of metals, in which the host changes"], "method": "Plane-wave PAW r²SCAN, at a cutoff of 450 eV, with no spin–orbit coupling, zero-point energy, tunnelling or entropy. The periodic cell has 150 sites and one defect, 9.3 Å from its images. Its size is fixed, as are the atoms at its second boundary, 12.9 Å away. The perfect crystal's cell has 128 sites, and meshes that are about as dense. A learned potential proposed the defect's forms and the hops between them, some of several atoms at once, within about 4.5 Å of the boundary. An optimiser of ours then relaxed on r²SCAN's forces the forms that might be lowest, and the forms and saddles of the lowest routes, aiming at 0.03 eV/Å, on 4 k-points and with a Gaussian smearing of 0.25 eV. Those runs had no spin. It passed by those of the host's hops that the potential, corrected by the case's DFT results, put about 0.3 eV or more under their route's top. For some lesser hop it found only a path that stays under the route's top, and no saddle. Hops in which atoms pass from site to site in a ring round the cell were left out. Each relaxed hop was traced from end to end, in steps that move no atom by more than about 1 Å, so a short one may have no points but its ends and its top. No frequencies were calculated. Each energy is a single point on 26 k-points, with a search for lower electronic states, extrapolated from a smearing of 0.15 eV. There the program solves a few k-points and interpolates to the rest, and the search's trials take a coarser mesh. The other methods are such single points on r²SCAN's deciding structures, on 26 k-points, scaled to their own volume of Mo: PBEsol (360 eV, lengths × 0.9932) and RPBE (360 eV, lengths × 1.008). Lengths, charges and moments are r²SCAN's. A route is a chain of hops that carries Ru on without end, at least partly along the named direction, and its migration barrier is its highest point over that defect's lowest form. A guest and its vacancy or extra atom travel together, within about half the cell's width, so routes on which they part are left out. Each activation energy counts from the lowest state in its own cell, so where the boundary binds the mover it can have a higher one than the crystal and still carry more. An activation energy adds the cost of forming that defect from the lowest state of Ru in the same cell, with the host's atoms taken from or given to the perfect crystal.", "known_errors": "In random cases without a gap, a second search, twice as hard and on another potential, changed the easiest direction's value by 0.03 eV on average (2% of the mean value), and by over 0.1 eV in 4 of 32, and the other direction's by 0.02 eV on average (1% of the mean value), and by over 0.1 eV in 3 of 32. In tests, mostly of metals' grain boundaries, a new search in a cell of about twice the area changed the easiest direction's value by 0.15 eV on average (8% of the mean value), and by over 0.1 eV in 7 of 12, and the other direction's by 0.13 eV on average (6% of the mean value), and by over 0.1 eV in 3 of 11. One ordered boundary or interface at 0 K isn't a real one, which is more disordered and has many routes.", "lab_check": "This sort missed its lab check, of activation energies in metals. Differences between guests in one metal were off by 0.41 eV, or 148% of their measured size. Differences between metals' self-diffusion were off by 0.50 eV, or 54% of their measured size. Most guests' measurements are of the triple product, which includes segregation, and were compared with the route's top over the guest in the perfect crystal. The median of three of our higher-energy boundaries stood for a polycrystal. Each was taken in its easiest direction, though a real polycrystal needs the harder ones too.", "clean_boundary": {"method": "r²SCAN", "crystal": "bcc", "sigma": 7, "disorientation_deg": 38.21, "energy_J_m2": 1.988, "excess_volume_A": 0.24, "work_of_separation_J_m2": 4.53, "roomiest_hole_radius_A": 2.08, "roomiest_hole_radius_in_the_bulk_A": 1.76, "repeat_in_coincidence_cells": 1, "found_by": "A search of 2,444 trials on interatomic potentials, ranked by the learned PET-MAD, varied the grains' slide, the boundary's number of atoms and its repeat, at the crystal's composition. r²SCAN relaxed the lowest candidates, and this is the lowest of those that ended soundly, or the simplest that ties with it."}, "in_the_perfect_crystal": [{"defect": "Ru on a site", "searched": {"PET-MAD": {"starts": 5, "forms": 1}, "r²SCAN": {"forms": 1}}, "forms": [{"form": "A", "Ru": {"neighbours_A": {"Mo": [2.74, 2.74, 2.74, 2.74, 2.74, 2.74, 2.74, 2.75, 3.12, 3.12, 3.12, 3.12, 3.12, 3.12]}, "next_atom_beyond_those_A": 4.45, "Voronoi_volume_A3": 15.7, "from_the_nearest_Mo_site_A": 0.0, "Bader_charge_e": -0.86}, "over_the_lowest_form_eV": {"r²SCAN": 0.0}}], "lowest_form_over_the_lowest_state_of_Ru_here_eV": {"r²SCAN": 0.0, "PBEsol": 0.0, "RPBE": 0.0}}, {"defect": "Ru in place of Mo, with one Mo vacancy", "searched": {"PET-MAD": {"starts": 25, "forms": 5, "paths": 10}, "r²SCAN": {"forms": 2, "paths": 2, "further_tops_looked_at": 1}}, "forms": [{"form": "A", "Ru": {"neighbours_A": {"Mo": [2.69, 2.71, 2.72, 2.72, 2.73, 2.73, 2.73, 3.11, 3.12, 3.12, 3.13, 3.13, 3.13]}, "next_atom_beyond_those_A": 4.44, "Voronoi_volume_A3": 17.0, "from_the_nearest_Mo_site_A": 0.01, "Bader_charge_e": -0.82}, "emptiest_Mo_site_before_it_was_emptied": {"neighbours_A": {"Mo": [2.73, 2.73, 2.73, 2.73, 2.73, 2.73, 2.73, 2.73, 3.15, 3.15, 3.15, 3.15, 3.15, 3.15]}, "next_atom_beyond_those_A": 4.46, "Voronoi_volume_A3": 15.6}, "nearest_atom_to_that_site_now_A": 2.69, "Ru_to_that_A": 2.74, "over_the_lowest_form_eV": {"r²SCAN": 0.0}}, {"form": "B", "Ru": {"neighbours_A": {"Mo": [2.69, 2.69, 2.7, 2.7, 2.77, 2.77, 2.77, 2.77, 3.12, 3.12, 3.12, 3.12, 3.18]}, "next_atom_beyond_those_A": 4.39, "Voronoi_volume_A3": 15.9, "from_the_nearest_Mo_site_A": 0.05, "Bader_charge_e": -0.93}, "emptiest_Mo_site_before_it_was_emptied": {"neighbours_A": {"Mo": [2.73, 2.73, 2.73, 2.73, 2.73, 2.73, 2.73, 2.73, 3.15, 3.15, 3.15, 3.15, 3.15, 3.15]}, "next_atom_beyond_those_A": 4.46, "Voronoi_volume_A3": 15.6}, "nearest_atom_to_that_site_now_A": 2.7, "Ru_to_that_A": 3.1, "over_the_lowest_form_eV": {"r²SCAN": 0.2}}], "lowest_form_over_the_lowest_state_of_Ru_here_eV": {"r²SCAN": 2.68, "PBEsol": 2.62, "RPBE": 2.41}, "main_hops": [{"hop": 1, "between_forms": ["A", "A"], "atoms_that_move_A": [["Ru", 2.75]], "Ru_at_the_top": {"neighbours_A": {"Mo": [2.65, 2.65, 2.65, 2.65, 2.65, 2.65]}, "next_atom_beyond_those_A": 3.34, "Voronoi_volume_A3": 19.0, "Bader_charge_e": -0.61}, "top_over_its_two_ends_eV": {"r²SCAN": [1.16, 1.16]}, "top_over_the_lowest_form_eV": {"r²SCAN": 1.16}}, {"hop": 2, "between_forms": ["A", "B"], "atoms_that_move_A": [["Mo", 2.67]], "Mo_at_the_top": {"neighbours_A": {"Mo": [2.62, 2.63, 2.68, 2.69, 2.72], "Ru": [2.64]}, "next_atom_beyond_those_A": 3.24, "Voronoi_volume_A3": 19.2, "Bader_charge_e": 0.22}, "top_over_its_two_ends_eV": {"r²SCAN": [1.24, 1.05]}, "top_over_the_lowest_form_eV": {"r²SCAN": 1.24}}], "lowest_route_in_any_direction": {"hops_in_a_repeat": 5, "repeat_A": 2.74, "highest_hop": 2, "migration_barrier_eV": {"r²SCAN": 1.24, "PBEsol": 1.13, "RPBE": 1.09}}}, {"defect": "Ru as an interstitial, or on a site beside an interstitial Mo atom", "not_calculated": "The learned potential put this defect's forms, and any routes that it found, over 1 eV above another's."}], "at_the_boundary": [{"defect": "Ru on a site", "searched": {"PET-MAD": {"starts": 26, "forms": 10}, "r²SCAN": {"forms": 1}}, "forms": [{"form": "A", "Ru": {"height_A": 0.57, "neighbours_A": {"Mo": [2.48, 2.54, 2.6, 2.73, 2.74, 2.75, 2.76, 2.94, 2.97, 3.01, 3.07, 3.07]}, "next_atom_beyond_those_A": 3.97, "Voronoi_volume_A3": 15.1, "from_the_nearest_Mo_site_A": 0.09, "Bader_charge_e": -0.94}, "over_the_lowest_form_eV": {"r²SCAN": 0.0}}], "lowest_form_over_the_lowest_state_of_Ru_here_eV": {"r²SCAN": 0.0, "PBEsol": 0.0, "RPBE": 0.0}}, {"defect": "Ru in place of Mo, with one Mo vacancy", "searched": {"PET-MAD": {"starts": 292, "forms": 300, "paths": 572}, "r²SCAN": {"forms": 24, "paths": 18, "further_tops_looked_at": 34}}, "forms": [{"form": "A", "Ru": {"height_A": 0.58, "neighbours_A": {"Mo": [2.48, 2.53, 2.54, 2.67, 2.69, 2.74, 2.75, 2.87, 3.0, 3.06, 3.09]}, "next_atom_beyond_those_A": 3.98, "Voronoi_volume_A3": 15.2, "from_the_nearest_Mo_site_A": 0.14, "Bader_charge_e": -0.95}, "emptiest_Mo_site_before_it_was_emptied": {"height_A": 0.54, "neighbours_A": {"Mo": [2.5, 2.57, 2.64, 2.73, 2.73, 2.73, 2.77, 2.94, 3.05, 3.05, 3.09, 3.14]}, "next_atom_beyond_those_A": 3.86, "Voronoi_volume_A3": 15.5}, "nearest_atom_to_that_site_now_A": 2.16, "Ru_to_that_A": 2.71, "over_the_lowest_form_eV": {"r²SCAN": 0.0}}, {"form": "B", "Ru": {"height_A": 0.58, "neighbours_A": {"Mo": [2.42, 2.48, 2.6, 2.71, 2.72, 2.74, 2.9, 2.94, 3.0, 3.0, 3.02]}, "next_atom_beyond_those_A": 3.99, "Voronoi_volume_A3": 15.5, "from_the_nearest_Mo_site_A": 0.14, "Bader_charge_e": -0.93}, "emptiest_Mo_site_before_it_was_emptied": {"height_A": 0.54, "neighbours_A": {"Mo": [2.5, 2.57, 2.64, 2.73, 2.73, 2.73, 2.77, 2.94, 3.05, 3.05, 3.09, 3.14]}, "next_atom_beyond_those_A": 3.86, "Voronoi_volume_A3": 15.5}, "nearest_atom_to_that_site_now_A": 2.24, "Ru_to_that_A": 2.7, "over_the_lowest_form_eV": {"r²SCAN": 0.09}}, {"form": "C", "Ru": {"height_A": 0.54, "neighbours_A": {"Mo": [2.46, 2.51, 2.59, 2.72, 2.77, 2.79, 2.85, 2.91, 2.92, 3.03, 3.06, 3.07]}, "next_atom_beyond_those_A": 3.9, "Voronoi_volume_A3": 15.1, "from_the_nearest_Mo_site_A": 0.08, "Bader_charge_e": -0.89}, "emptiest_Mo_site_before_it_was_emptied": {"height_A": 1.78, "neighbours_A": {"Mo": [2.5, 2.59, 2.65, 2.7, 2.73, 2.73, 2.76, 2.94, 3.05, 3.05, 3.1, 3.24]}, "next_atom_beyond_those_A": 3.7, "Voronoi_volume_A3": 15.7}, "nearest_atom_to_that_site_now_A": 2.14, "Ru_to_that_A": 4.32, "over_the_lowest_form_eV": {"r²SCAN": 0.47}}, {"form": "D", "Ru": {"height_A": 0.37, "neighbours_A": {"Mo": [2.59, 2.61, 2.71, 2.72, 2.72, 2.76, 2.83, 3.04, 3.05, 3.05, 3.15]}, "next_atom_beyond_those_A": 3.56, "Voronoi_volume_A3": 17.5, "from_the_nearest_Mo_site_A": 0.19, "Bader_charge_e": -0.81}, "emptiest_Mo_site_before_it_was_emptied": {"height_A": 1.78, "neighbours_A": {"Mo": [2.5, 2.59, 2.65, 2.7, 2.73, 2.73, 2.76, 2.94, 3.05, 3.05, 3.1, 3.24]}, "next_atom_beyond_those_A": 3.7, "Voronoi_volume_A3": 15.7}, "nearest_atom_to_that_site_now_A": 2.32, "Ru_to_that_A": 2.32, "over_the_lowest_form_eV": {"r²SCAN": 0.72}}, {"form": "E", "Ru": {"height_A": 0.76, "neighbours_A": {"Mo": [2.67, 2.72, 2.73, 2.74, 2.75, 2.77, 2.78, 2.84, 3.06, 3.11, 3.11, 3.13, 3.23]}, "next_atom_beyond_those_A": 3.87, "Voronoi_volume_A3": 16.1, "from_the_nearest_Mo_site_A": 0.05, "Bader_charge_e": -0.84}, "emptiest_Mo_site_before_it_was_emptied": {"height_A": 1.78, "neighbours_A": {"Mo": [2.5, 2.59, 2.65, 2.7, 2.73, 2.73, 2.76, 2.94, 3.05, 3.05, 3.1, 3.24]}, "next_atom_beyond_those_A": 3.7, "Voronoi_volume_A3": 15.7}, "nearest_atom_to_that_site_now_A": 2.19, "Ru_to_that_A": 4.49, "over_the_lowest_form_eV": {"r²SCAN": 0.93}}, {"form": "F", "Ru": {"height_A": 2.49, "neighbours_A": {"Mo": [2.62, 2.67, 2.7, 2.7, 2.73, 2.73, 3.01, 3.09, 3.1, 3.12, 3.13]}, "next_atom_beyond_those_A": 3.55, "Voronoi_volume_A3": 18.3, "from_the_nearest_Mo_site_A": 0.15, "Bader_charge_e": -0.8}, "emptiest_Mo_site_before_it_was_emptied": {"height_A": 0.75, "neighbours_A": {"Mo": [2.69, 2.73, 2.73, 2.76, 2.76, 2.77, 2.79, 2.81, 3.14, 3.14, 3.14, 3.21, 3.24]}, "next_atom_beyond_those_A": 3.9, "Voronoi_volume_A3": 16.4}, "nearest_atom_to_that_site_now_A": 2.61, "Ru_to_that_A": 2.75, "over_the_lowest_form_eV": {"r²SCAN": 1.79}}, {"form": "G", "Ru": {"height_A": 2.39, "neighbours_A": {"Mo": [2.58, 2.67, 2.69, 2.7, 2.76, 2.78, 2.83, 3.02, 3.1, 3.12, 3.24, 3.38]}, "next_atom_beyond_those_A": 3.79, "Voronoi_volume_A3": 17.0, "from_the_nearest_Mo_site_A": 0.11, "Bader_charge_e": -0.9}, "emptiest_Mo_site_before_it_was_emptied": {"height_A": 0.75, "neighbours_A": {"Mo": [2.69, 2.73, 2.73, 2.76, 2.76, 2.77, 2.79, 2.81, 3.14, 3.14, 3.14, 3.21, 3.24]}, "next_atom_beyond_those_A": 3.9, "Voronoi_volume_A3": 16.4}, "nearest_atom_to_that_site_now_A": 2.57, "Ru_to_that_A": 3.11, "over_the_lowest_form_eV": {"r²SCAN": 1.99}}], "lowest_form_over_the_lowest_state_of_Ru_here_eV": {"r²SCAN": 1.3, "PBEsol": 1.28, "RPBE": 1.21}, "main_hops": [{"hop": 1, "between_forms": ["A", "B"], "atoms_that_move_A": [["Ru", 2.67]], "Ru_at_the_top": {"height_A": 0.61, "neighbours_A": {"Mo": [2.39, 2.45, 2.5, 2.6, 2.65]}, "next_atom_beyond_those_A": 2.94, "Voronoi_volume_A3": 17.1, "Bader_charge_e": -0.81}, "top_over_its_two_ends_eV": {"r²SCAN": [1.63, 1.54]}, "top_over_the_lowest_form_eV": {"r²SCAN": 1.63}}, {"hop": 2, "between_forms": ["C", "D"], "atoms_that_move_A": [["Mo", 2.71]], "Mo_at_the_top": {"height_A": 1.77, "neighbours_A": {"Mo": [2.37, 2.54, 2.56, 2.64, 2.83, 3.04]}, "next_atom_beyond_those_A": 3.09, "Voronoi_volume_A3": 18.5, "Bader_charge_e": 0.06}, "top_over_its_two_ends_eV": {"r²SCAN": [1.27, 1.02]}, "top_over_the_lowest_form_eV": {"r²SCAN": 1.74}}, {"hop": 3, "between_forms": ["F", "E"], "atoms_that_move_A": [["Ru", 2.72], ["Mo", 2.46]], "Ru_at_the_top": {"height_A": 1.35, "neighbours_A": {"Mo": [2.61, 2.67, 2.68, 2.69, 2.85, 2.86, 2.89]}, "next_atom_beyond_those_A": 3.3, "Voronoi_volume_A3": 19.4, "Bader_charge_e": -0.7}, "top_over_its_two_ends_eV": {"r²SCAN": [0.56, 1.43]}, "top_over_the_lowest_form_eV": {"r²SCAN": 2.35}}, {"hop": 4, "between_forms": ["one that isn't listed", "one that isn't listed"], "atoms_that_move_A": [["Mo", 1.58], ["Mo", 1.29]], "Mo_at_the_top": {"height_A": 0.67, "neighbours_A": {"Mo": [2.59, 2.68, 2.74, 2.82, 2.86, 2.87, 2.94, 3.12, 3.16]}, "next_atom_beyond_those_A": 3.4, "Voronoi_volume_A3": 18.6, "Bader_charge_e": 0.05}, "top_over_the_lowest_form_eV": {"r²SCAN": 2.38}}, {"hop": 5, "between_forms": ["F", "G"], "atoms_that_move_A": [["Mo", 2.57]], "Mo_at_the_top": {"height_A": 0.76, "neighbours_A": {"Ru": [2.6], "Mo": [2.61, 2.67, 2.74, 2.9, 2.97, 3.03, 3.17]}, "next_atom_beyond_those_A": 3.37, "Voronoi_volume_A3": 19.9, "Bader_charge_e": 0.2}, "top_over_its_two_ends_eV": {"r²SCAN": [0.71, 0.51]}, "top_over_the_lowest_form_eV": {"r²SCAN": 2.5}}], "lowest_route_along_[-111]": {"hops_in_a_repeat": 5, "repeat_A": {"[-111]": 2.73, "[1-45]": 0.0}, "highest_hop": 2, "migration_barrier_eV": {"r²SCAN": 1.74, "PBEsol": 1.64, "RPBE": 1.54}}, "lowest_route_along_[1-45]": {"hops_in_a_repeat": 19, "repeat_A": {"[-111]": 0.91, "[1-45]": 6.81}, "highest_hop": 5, "migration_barrier_eV": {"r²SCAN": 2.5, "PBEsol": 2.48, "RPBE": 2.25}}}, {"defect": "Ru as an interstitial, or on a site beside an interstitial Mo atom", "searched": {"PET-MAD": {"starts": 224, "forms": 71, "paths": 729}, "r²SCAN": {"forms": 7, "paths": 8, "further_tops_looked_at": 7}}, "forms": [{"form": "A", "Ru": {"height_A": 0.65, "neighbours_A": {"Mo": [2.29, 2.38, 2.49, 2.64, 2.66, 2.68, 2.83]}, "next_atom_beyond_those_A": 2.93, "Voronoi_volume_A3": 14.6, "from_the_nearest_Mo_site_A": 1.67, "Bader_charge_e": -0.96}, "over_the_lowest_form_eV": {"r²SCAN": 0.0}}, {"form": "B", "Ru": {"height_A": 0.49, "neighbours_A": {"Mo": [2.38, 2.39, 2.43, 2.54, 2.54, 2.62]}, "next_atom_beyond_those_A": 2.98, "Voronoi_volume_A3": 14.8, "from_the_nearest_Mo_site_A": 1.97, "Bader_charge_e": -0.92}, "over_the_lowest_form_eV": {"r²SCAN": 0.5}}, {"form": "C", "Ru": {"height_A": 0.9, "neighbours_A": {"Mo": [2.67, 2.68, 2.71, 2.72, 2.73, 2.79, 2.91, 2.93, 3.04, 3.05, 3.08, 3.12, 3.17]}, "next_atom_beyond_those_A": 3.87, "Voronoi_volume_A3": 16.3, "from_the_nearest_Mo_site_A": 0.17, "Bader_charge_e": -0.79}, "Mo_atom_farthest_off_a_site": {"height_A": 0.58, "neighbours_A": {"Mo": [2.29, 2.33]}, "next_atom_beyond_those_A": 2.66, "Voronoi_volume_A3": 15.2, "from_the_nearest_Mo_site_A": 1.63}, "Ru_to_that_A": 2.68, "host_atoms_well_off_their_sites": 1, "over_the_lowest_form_eV": {"r²SCAN": 0.93}}, {"form": "D", "Ru": {"height_A": 0.89, "neighbours_A": {"Mo": [2.24, 2.26]}, "next_atom_beyond_those_A": 2.58, "Voronoi_volume_A3": 14.4, "from_the_nearest_Mo_site_A": 0.81, "Bader_charge_e": -0.92}, "Mo_atom_farthest_off_a_site": {"height_A": 0.52, "neighbours_A": {"Ru": [2.24], "Mo": [2.27]}, "next_atom_beyond_those_A": 2.61, "Voronoi_volume_A3": 14.9, "from_the_nearest_Mo_site_A": 1.35}, "Ru_to_that_A": 2.24, "host_atoms_well_off_their_sites": 2, "over_the_lowest_form_eV": {"r²SCAN": 2.83}}], "lowest_form_over_the_lowest_state_of_Ru_here_eV": {"r²SCAN": 1.24, "PBEsol": 1.27, "RPBE": 1.15}, "main_hops": [{"hop": 1, "between_forms": ["A", "B"], "atoms_that_move_A": [["Ru", 1.23]], "Ru_at_the_top": {"height_A": 0.48, "neighbours_A": {"Mo": [2.33, 2.44, 2.49, 2.5, 2.54, 2.63, 2.82, 2.95]}, "next_atom_beyond_those_A": 3.42, "Voronoi_volume_A3": 14.6, "Bader_charge_e": -0.94}, "top_over_its_two_ends_eV": {"r²SCAN": [0.53, 0.03]}, "top_over_the_lowest_form_eV": {"r²SCAN": 0.53}}, {"hop": 2, "between_forms": ["B", "A"], "atoms_that_move_A": [["Ru", 1.52]], "Ru_at_the_top": {"height_A": 0.53, "neighbours_A": {"Mo": [2.33, 2.34, 2.52, 2.59, 2.63, 2.69, 2.88, 2.96]}, "next_atom_beyond_those_A": 3.29, "Voronoi_volume_A3": 14.9, "Bader_charge_e": -0.92}, "top_over_its_two_ends_eV": {"r²SCAN": [0.07, 0.57]}, "top_over_the_lowest_form_eV": {"r²SCAN": 0.57}}, {"hop": 3, "between_forms": ["A", "D"], "atoms_that_move_A": [["Ru", 2.52], ["Mo", 1.41], ["Mo", 1.02]], "Ru_at_the_top": {"height_A": 0.66, "neighbours_A": {"Mo": [2.24, 2.26]}, "next_atom_beyond_those_A": 2.57, "Voronoi_volume_A3": 14.7, "Bader_charge_e": -0.9}, "top_over_its_two_ends_eV": {"r²SCAN": [2.85, 0.02]}, "top_over_the_lowest_form_eV": {"r²SCAN": 2.85}}, {"hop": 4, "between_forms": ["C", "D"], "atoms_that_move_A": [["Mo", 2.1], ["Mo", 1.08]], "Mo_at_the_top": {"height_A": 0.43, "neighbours_A": {"Ru": [2.25], "Mo": [2.3, 2.45, 2.64]}, "next_atom_beyond_those_A": 2.94, "Voronoi_volume_A3": 15.4, "Bader_charge_e": 0.02}, "top_over_its_two_ends_eV": {"r²SCAN": [1.98, 0.08]}, "top_over_the_lowest_form_eV": {"r²SCAN": 2.91}}], "lowest_route_along_[-111]": {"hops_in_a_repeat": 2, "repeat_A": {"[-111]": 2.73, "[1-45]": 0.0}, "highest_hop": 2, "migration_barrier_eV": {"r²SCAN": 0.57, "PBEsol": 0.56, "RPBE": 0.52}}, "lowest_route_along_[1-45]": {"hops_in_a_repeat": 6, "repeat_A": {"[-111]": 0.91, "[1-45]": 6.81}, "highest_hop": 4, "migration_barrier_eV": {"r²SCAN": 2.91, "PBEsol": 2.98, "RPBE": 2.8}}}], "result": {"in the perfect crystal": {"carried_in_r²SCAN_by": "Ru in place of Mo, with one Mo vacancy", "activation_energy_eV": {"r²SCAN": 3.93, "PBEsol": 3.76, "RPBE": 3.5}}, "along [-111]": {"carried_in_r²SCAN_by": "Ru as an interstitial, or on a site beside an interstitial Mo atom", "activation_energy_eV": {"r²SCAN": 1.81, "PBEsol": 1.82, "RPBE": 1.67}}, "along [1-45]": {"carried_in_r²SCAN_by": "Ru in place of Mo, with one Mo vacancy", "activation_energy_eV": {"r²SCAN": 3.8, "PBEsol": 3.77, "RPBE": 3.46}}, "segregation_energy_eV_negative_if_bound": {"r²SCAN": -0.97, "PBEsol": -0.93, "RPBE": -0.89}, "easiest_top_over_the_lowest_state_in_the_perfect_crystal_eV": {"r²SCAN": 0.84, "PBEsol": 0.89, "RPBE": 0.78}, "easiest_direction_less_the_perfect_crystal_eV": {"r²SCAN": -2.11, "PBEsol": -1.93, "RPBE": -1.83}, "agreement": "The methods agree on the sign. In r²SCAN, PBEsol and RPBE the activation energy is lower along the boundary. They span 0.28 eV, or 13% of the largest.", "with_the_segregation_energy_counted": {"about": "That difference plus the segregation energy is the change in the activation energy of the flux of Ru, while it's dilute and in equilibrium with the perfect crystal. A strongly bound one soon fills its sites, and then gains less.", "easiest_direction_less_the_perfect_crystal_eV": {"r²SCAN": -3.09, "PBEsol": -2.86, "RPBE": -2.72}, "agreement": "The methods agree on the sign. In r²SCAN, PBEsol and RPBE that flux has a lower activation energy along the boundary. They span 0.37 eV, or 12% of the largest."}, "log10_rates": {"about": "The common logarithm of (kT/h) exp(−E/kT), per second, with that activation energy as E. The prefactor is assumed, and entropies and correlation are left out, so it may be off by a few powers of ten.", "at_100_C": {"easiest direction": {"r²SCAN": -11.6, "PBEsol": -11.7, "RPBE": -9.7, "spread": 2.0}, "perfect crystal": {"r²SCAN": -40.2, "PBEsol": -37.9, "RPBE": -34.4, "spread": 5.8}}, "at_400_C": {"easiest direction": {"r²SCAN": -0.4, "PBEsol": -0.5, "RPBE": 0.6, "spread": 1.1}, "perfect crystal": {"r²SCAN": -16.3, "PBEsol": -15.0, "RPBE": -13.1, "spread": 3.2}}}}, "structures": {"of": "Ru as an interstitial, or on a site beside an interstitial Mo atom, at the boundary, relaxed in r²SCAN", "cell_A": [[7.2764, 6.8065, 0.0], [-6.3669, 6.8065, 0.0], [0.0, 0.0, 25.7458]], "boundary_at_z_A": 12.87, "symbols": "Mo Mo Mo Mo Mo Mo Mo Mo Mo Mo Mo Mo Mo Mo Mo Mo Mo Mo Mo Mo Mo Mo Mo Mo Mo Mo Mo Mo Mo Mo Mo Mo Mo Mo Mo Mo Mo Mo Mo Mo Mo Mo Mo Mo Mo Mo Mo Mo Mo Mo Mo Mo Mo Mo Mo Mo Mo Mo Mo Mo Mo Mo Mo Mo Mo Mo Mo Mo Mo Mo Mo Mo Mo Mo Mo Mo Mo Mo Mo Mo Mo Mo Mo Mo Mo Mo Mo Mo Mo Mo Mo Mo Mo Mo Mo Mo Mo Mo Mo Mo Mo Mo Mo Mo Mo Mo Mo Mo Mo Mo Mo Mo Mo Mo Mo Mo Mo Mo Mo Mo Mo Mo Mo Mo Mo Mo Mo Mo Mo Mo Mo Mo Mo Mo Mo Mo Mo Mo Mo Mo Mo Mo Mo Mo Mo Mo Mo Mo Mo Mo Ru", "lowest_form_A": [[-1.8, 7.96, 0.54], [-2.78, 10.48, 0.94], [-3.6, 8.12, 23.96], [-3.68, 12.5, 25.0], [1.83, 1.16, 0.54], [0.86, 3.67, 0.94], [0.04, 1.31, 23.96], [-0.04, 5.7, 25.0], [0.92, 7.96, 0.54], [-0.05, 10.48, 0.94], [-0.87, 8.12, 23.96], [-0.95, 12.5, 25.0], [3.65, 7.96, 0.54], [2.68, 10.48, 0.94], [1.86, 8.12, 23.96], [1.78, 12.5, 25.0], [6.38, 7.96, 0.54], [5.41, 10.48, 0.94], [4.58, 8.12, 23.96], [4.51, 12.5, 25.0], [-3.65, 12.81, 2.03], [-3.65, 8.5, 2.88], [-1.82, 10.89, 3.61], [-2.75, 13.33, 4.51], [-2.75, 8.96, 5.34], [-3.65, 11.39, 6.15], [-3.65, 7.02, 7.0], [-1.84, 9.44, 7.81], [-2.73, 11.88, 8.64], [-2.73, 7.51, 9.51], [-3.64, 9.91, 10.47], [-1.82, 12.31, 11.06], [-3.64, 12.49, 13.43], [-2.72, 9.96, 13.89], [-1.86, 7.58, 14.96], [-1.85, 11.94, 15.85], [-3.68, 9.52, 16.55], [-2.75, 7.07, 17.44], [-2.74, 11.46, 18.3], [-1.84, 9.03, 19.12], [-1.82, 13.4, 19.96], [-3.64, 10.98, 20.83], [-2.74, 8.56, 21.59], [-2.74, 12.9, 22.46], [-1.83, 10.53, 23.43], [-0.01, 6.0, 2.03], [-0.01, 1.7, 2.88], [1.82, 4.08, 3.62], [0.89, 6.52, 4.51], [0.89, 2.16, 5.34], [-0.0, 4.58, 6.17], [-0.01, 0.23, 7.01], [1.8, 2.65, 7.88], [0.92, 5.06, 8.68], [0.92, 0.76, 9.51], [0.01, 3.12, 10.52], [1.82, 5.51, 11.08], [1.91, 1.15, 12.12], [-0.02, 5.67, 13.41], [0.94, 3.14, 13.84], [1.8, 0.8, 14.92], [1.81, 5.11, 15.79], [-0.03, 2.73, 16.53], [0.91, 0.29, 17.44], [0.9, 4.64, 18.28], [1.8, 2.23, 19.09], [1.81, 6.6, 19.96], [-0.0, 4.17, 20.82], [0.9, 1.76, 21.59], [0.9, 6.1, 22.46], [1.81, 3.72, 23.43], [-0.92, 12.81, 2.03], [-0.92, 8.5, 2.88], [0.91, 10.89, 3.61], [-0.02, 13.33, 4.51], [-0.01, 8.96, 5.33], [-0.91, 11.39, 6.14], [-0.91, 7.01, 7.0], [0.93, 9.44, 7.83], [0.01, 11.88, 8.61], [0.02, 7.51, 9.52], [-0.96, 9.88, 10.19], [0.93, 12.46, 10.97], [0.98, 7.92, 12.09], [-0.95, 12.55, 13.46], [-0.07, 9.9, 14.44], [0.9, 7.56, 15.0], [0.91, 11.95, 15.84], [-0.97, 9.5, 16.7], [-0.0, 7.07, 17.46], [0.0, 11.46, 18.31], [0.91, 9.03, 19.13], [0.91, 13.4, 19.95], [-0.91, 10.98, 20.83], [-0.0, 8.56, 21.6], [-0.01, 12.9, 22.46], [0.9, 10.53, 23.43], [1.81, 12.81, 2.03], [1.81, 8.5, 2.88], [3.64, 10.89, 3.61], [2.71, 13.33, 4.51], [2.72, 8.96, 5.33], [1.82, 11.39, 6.15], [1.82, 7.02, 7.01], [3.65, 9.45, 7.85], [2.75, 11.87, 8.64], [2.75, 7.52, 9.53], [1.94, 9.91, 10.38], [3.62, 12.36, 11.05], [3.68, 7.92, 12.11], [1.78, 12.43, 13.41], [2.73, 9.93, 13.87], [3.62, 7.62, 14.96], [3.62, 11.91, 15.78], [1.84, 9.51, 16.63], [2.73, 7.09, 17.47], [2.73, 11.46, 18.29], [3.64, 9.04, 19.11], [3.63, 13.4, 19.95], [1.82, 10.97, 20.83], [2.73, 8.56, 21.6], [2.72, 12.9, 22.46], [3.63, 10.53, 23.43], [4.54, 12.81, 2.03], [4.54, 8.5, 2.88], [6.37, 10.89, 3.62], [5.44, 13.33, 4.51], [5.45, 8.97, 5.34], [4.55, 11.39, 6.16], [4.54, 7.03, 7.01], [6.36, 9.46, 7.89], [5.47, 11.87, 8.67], [5.45, 7.54, 9.53], [4.59, 9.91, 10.51], [6.34, 12.35, 11.08], [6.43, 7.94, 12.13], [4.5, 12.47, 13.4], [5.45, 9.95, 13.83], [6.36, 7.63, 14.95], [6.35, 11.91, 15.78], [4.53, 9.53, 16.54], [5.45, 7.1, 17.45], [5.45, 11.45, 18.27], [6.36, 9.04, 19.09], [6.36, 13.39, 19.95], [4.55, 10.97, 20.82], [5.46, 8.56, 21.59], [5.45, 12.9, 22.45], [6.36, 10.53, 23.43], [-1.74, 7.98, 12.11], [0.13, 10.46, 12.23]], "top_of_the_easiest_route_A": [[-1.8, 7.96, 0.54], [-2.78, 10.48, 0.94], [-3.6, 8.12, 23.96], [-3.68, 12.5, 25.0], [1.83, 1.16, 0.54], [0.86, 3.67, 0.94], [0.04, 1.31, 23.96], [-0.04, 5.7, 25.0], [0.92, 7.96, 0.54], [-0.05, 10.48, 0.94], [-0.87, 8.12, 23.96], [-0.95, 12.5, 25.0], [3.65, 7.96, 0.54], [2.68, 10.48, 0.94], [1.86, 8.12, 23.96], [1.78, 12.5, 25.0], [6.38, 7.96, 0.54], [5.41, 10.48, 0.94], [4.58, 8.12, 23.96], [4.51, 12.5, 25.0], [-3.66, 12.81, 2.03], [-3.67, 8.49, 2.88], [-1.84, 10.88, 3.61], [-2.78, 13.32, 4.51], [-2.77, 8.94, 5.32], [-3.68, 11.37, 6.13], [-3.68, 6.98, 7.0], [-1.83, 9.42, 7.8], [-2.76, 11.87, 8.61], [-2.76, 7.45, 9.49], [-3.68, 9.84, 10.05], [-1.91, 12.29, 11.06], [-1.91, 7.96, 12.12], [-2.45, 10.01, 14.34], [-1.75, 7.59, 14.99], [-1.78, 11.99, 15.87], [-3.62, 9.54, 16.63], [-2.7, 7.11, 17.45], [-2.69, 11.48, 18.31], [-1.79, 9.06, 19.12], [-1.79, 13.42, 19.96], [-3.62, 10.99, 20.83], [-2.72, 8.58, 21.6], [-2.72, 12.91, 22.46], [-1.82, 10.53, 23.43], [-0.02, 6.0, 2.03], [-0.03, 1.68, 2.88], [1.79, 4.07, 3.6], [0.86, 6.51, 4.51], [0.85, 2.14, 5.33], [-0.05, 4.57, 6.14], [-0.05, 0.18, 7.02], [1.74, 2.6, 7.77], [0.85, 5.05, 8.63], [0.85, 0.67, 9.52], [-0.03, 3.09, 10.5], [1.74, 5.57, 11.02], [1.74, 1.02, 12.03], [-0.02, 5.68, 13.42], [0.86, 3.19, 14.01], [1.85, 0.84, 14.91], [1.84, 5.15, 15.85], [0.0, 2.74, 16.56], [0.95, 0.31, 17.43], [0.93, 4.67, 18.3], [1.83, 2.25, 19.1], [1.84, 6.61, 19.96], [0.02, 4.18, 20.82], [0.92, 1.77, 21.59], [0.91, 6.1, 22.46], [1.82, 3.73, 23.42], [-0.93, 12.8, 2.03], [-0.94, 8.49, 2.88], [0.89, 10.88, 3.61], [-0.05, 13.31, 4.51], [-0.03, 8.95, 5.33], [-0.94, 11.37, 6.15], [-0.95, 7.0, 7.0], [0.86, 9.43, 7.88], [-0.05, 11.84, 8.67], [-0.06, 7.52, 9.53], [-0.96, 9.88, 10.45], [0.8, 12.27, 11.09], [0.87, 7.93, 12.12], [-0.97, 12.47, 13.43], [0.14, 9.95, 13.87], [0.94, 7.64, 14.96], [0.94, 11.95, 15.79], [-0.83, 9.54, 16.65], [0.04, 7.11, 17.47], [0.04, 11.48, 18.29], [0.95, 9.06, 19.12], [0.94, 13.42, 19.95], [-0.88, 10.99, 20.83], [0.01, 8.58, 21.6], [0.01, 12.91, 22.45], [0.91, 10.53, 23.43], [1.8, 12.8, 2.03], [1.79, 8.49, 2.88], [3.61, 10.88, 3.62], [2.68, 13.3, 4.51], [2.68, 8.95, 5.35], [1.78, 11.36, 6.16], [1.77, 7.01, 7.01], [3.59, 9.43, 7.9], [2.68, 11.83, 8.68], [2.68, 7.52, 9.54], [1.77, 9.88, 10.51], [3.56, 12.27, 11.08], [3.63, 7.93, 12.12], [1.77, 12.49, 13.41], [2.79, 9.97, 13.81], [3.68, 7.66, 14.95], [3.66, 11.95, 15.78], [1.85, 9.56, 16.55], [2.76, 7.13, 17.46], [2.76, 11.48, 18.27], [3.66, 9.06, 19.1], [3.66, 13.42, 19.95], [1.84, 10.99, 20.82], [2.75, 8.58, 21.6], [2.74, 12.91, 22.45], [3.64, 10.53, 23.42], [4.52, 12.8, 2.03], [4.52, 8.49, 2.88], [6.34, 10.88, 3.61], [5.41, 13.31, 4.51], [5.4, 8.95, 5.35], [4.5, 11.36, 6.17], [4.5, 7.02, 7.02], [6.3, 9.43, 7.89], [5.42, 11.83, 8.68], [5.41, 7.5, 9.55], [4.52, 9.88, 10.51], [6.31, 12.32, 11.08], [6.34, 7.91, 12.12], [4.53, 12.51, 13.4], [5.48, 9.96, 13.83], [6.39, 7.62, 14.93], [6.39, 11.95, 15.81], [4.57, 9.56, 16.53], [5.5, 7.13, 17.45], [5.48, 11.48, 18.28], [6.39, 9.06, 19.09], [6.39, 13.42, 19.96], [4.57, 10.99, 20.82], [5.47, 8.58, 21.59], [5.46, 12.91, 22.45], [6.36, 10.53, 23.42], [-3.68, 12.58, 13.48], [-3.64, 10.25, 12.34]]}, "run_times": ["search for forms and paths on the learned potential PET-MAD, 25 runs (127 to 151 atoms): 1 to 2,391 s each on 8 vCPUs (AMD EPYC, AMD EPYC 9755).", "search for forms and paths on the learned potential PET-MAD, 2 runs (149 to 151 atoms): 4,233 to 8,803 s each on 16 vCPUs (AMD EPYC 9755).", "force constants on the learned potential PET-MAD, from which DFT's optimiser starts, 20 runs (149 to 151 atoms): 49 to 323 s each on 8 vCPUs (AMD EPYC 9755).", "r²SCAN relaxations of forms, paths and saddles in the DFT code, 28 runs (149 to 151 atoms): 13 to 198 s each on one H100.", "r²SCAN single point, with a search for lower electronic states, in the DFT code, 26 runs (127 to 151 atoms): 34 to 52 s each on one H100.", "PBEsol stresses of the perfect crystal, for its lattice, in the DFT code (1 atoms): 5 s on 16 vCPUs (AMD EPYC).", "PBEsol single point, with a search for lower electronic states, in the DFT code, 13 runs (127 to 151 atoms): 22 to 68 s each on one H100.", "RPBE stresses of the perfect crystal, for its lattice, in the DFT code (1 atoms): 4 s on 16 vCPUs (AMD EPYC).", "RPBE single point, with a search for lower electronic states, in the DFT code, 13 runs (127 to 151 atoms): 18 to 28 s each on one H100.", "r²SCAN single point, with a search for lower electronic states, in the DFT code, 2 runs (128 to 150 atoms): 265 to 811 s each on 16 vCPUs (AMD EPYC).", "r²SCAN relaxations of forms, paths and saddles in the DFT code, 6 runs (127 to 128 atoms): 231 to 1,369 s each on 8 vCPUs (AMD EPYC 9755).", "PBEsol single point, with a search for lower electronic states, in the DFT code (128 atoms): 26 s on one H200.", "RPBE single point, with a search for lower electronic states, in the DFT code (128 atoms): 15 s on one H200."]}